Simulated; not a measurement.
{"formula": "BaAuSe2", "space_group": "P4mm", "property": "relaxed structure and formation energy", "method": {"name": "r²SCAN+rVV10", "program": "dft"}, "notes": ["A learned potential took the relaxation's first steps, and DFT finished it. No distortion of lower symmetry was looked for, except any that an order of spins or orbitals brings, so the crystal may be unstable against one.", "The values with spin–orbit coupling rest on a further run, with no atom moved. All the others leave it out.", "The hull is built from a list of measured and predicted phases of these elements, in the same method. Most of those were relaxed by a learned potential and then loosely by DFT, which in a few left the potential's cell as it was.", "In our tests the cohesive energies of 22 transition metals missed by 0.4 eV per atom on average, and a compound carries its elements' errors in proportion.", "The states at the Fermi level are averaged over about 0.1 eV.", "The formation energy is relative to bcc Ba, fcc Au and trigonal Se.", "Our list of phases has no other structure of this formula, so none was compared."], "values": {"formation_energy_eV_per_atom": -1.175, "energy_above_hull_meV_per_atom": 67, "cohesive_energy_eV_per_atom": 4.04, "band_gap_eV": 0.0, "states_at_fermi_level_per_eV_per_atom": 0.18, "unenhanced_sommerfeld_coefficient_mJ_per_K2_per_mol_of_atoms": 0.42, "density_g_per_cm3": 7.2, "volume_Å3_per_atom": 28.38, "magnetic_order": "none", "formation_energy_with_spin_orbit_eV_per_atom": -1.167, "band_gap_with_spin_orbit_eV": 0.0, "states_at_fermi_level_with_spin_orbit_per_eV_per_atom": 0.18, "dimensions_of_bonding": 3, "is_polar": true, "nearest_neighbours_Å": {"Au–Se": 2.59, "Ba–Se": 3.33}, "neighbours": {"Ba": "8 Se (4 at 3.33 and 4 at 3.38 Å) [BaSe₈ cube]", "Au": "4 Se at 2.59 Å [AuSe₄ square]", "Se": "2 Au at 2.59 Å (164° apart) and 4 Ba (2 at 3.33 and 2 at 3.38 Å)"}, "lowest_mixture_of_other_formulas": [{"formula": "AuSe", "space_group": "C2/m", "share_of_atoms": 0.5, "formation_energy_eV_per_atom": -0.088, "structure_is_from": "the Materials Project"}, {"formula": "BaSe", "space_group": "Fm-3m", "share_of_atoms": 0.5, "formation_energy_eV_per_atom": -2.395, "structure_is_from": "the Materials Project"}], "energy_above_that_mixture_meV_per_atom": 67}, "structure": {"cell": {"a": 5.133, "c": 4.309}, "sites": [["Ba", "1a", 0, 0, 0], ["Au", "1b", 0.5, 0.5, 0.4081], ["Se", "2c", 0.5, 0, 0.4911]], "relaxed_in": "r²SCAN+rVV10", "before_relaxation": {"source": "a calculated one from the Alexandria database", "space_group": "Pmm2", "cell": {"a": 5.076, "b": 5.331, "c": 4.441}, "sites": [["Ba", "1a", 0, 0, 0], ["Au", "1d", 0.5, 0.5, 0.4107], ["Se", "1b", 0, 0.5, 0.5214], ["Se", "1c", 0.5, 0, 0.4742]]}}, "notes_on_the_results": {"notes": ["The crystal's relaxation began in space group Pmm2 with 4 atoms in the primitive cell, and ended within 0.03 Å of the higher symmetry of space group P4mm.", "Through its 8 Se, Ba shares faces with 2 Ba, edges with 4 Ba and 8 Au, and corners with 8 Ba. Through its 4 Se, Au shares edges with 8 Ba, and corners with 4 Au (Au–Se–Au 164°).", "No lower state came from starting with parallel spins."], "on_the_method": {"known_error": "On compounds with a large volume per atom in our tests, it missed measured formation enthalpies by 0.06 eV per atom and volumes by 1.7% on average. Its competing phases and elements may have used any of our builds. Put on one zero, their energies agreed within 0.13 meV per atom in nine of ten, but about one magnetic run in fifty ended in another state."}}, "run_times": {"relaxation_and_ground_state": ["The learned potential PET-MAD, first guess at the structure, which DFT may not use (4 atoms): 10 s on 4 vCPUs (AMD EPYC).", "r²SCAN+rVV10 single point, 4 runs (4 atoms): from 11 s to 20 s (both of those: 288 k-points, spin-polarised, light settings) on 4 vCPUs (AMD EPYC), summing to 56 s.", "r²SCAN+rVV10 relaxation (4 atoms, 300 k-points, 8 steps): 30 s on 4 vCPUs (AMD EPYC).", "r²SCAN+rVV10 relaxation (4 atoms, 1,782 k-points, 6 steps): 14 s on 16 vCPUs (AMD EPYC).", "r²SCAN+rVV10 single point with band energies (4 atoms, 384 k-points, bands at 198 k-points): 18 s on 4 vCPUs (AMD EPYC).", "r²SCAN+rVV10 single point with density of states (4 atoms, 1,573 k-points): 33 s on 4 vCPUs (AMD EPYC).", "r²SCAN+rVV10+SOC single point with density of states (4 atoms, 1,573 k-points): 36 s on 16 vCPUs (AMD EPYC).", "Together these used 23 vCPU-minutes."]}}